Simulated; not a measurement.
{"formula": "ZrMoP", "space_group": "Pnma", "property": "relaxed structure and formation energy", "method": {"name": "r²SCAN", "program": "dft", "known_error": "On compounds other than oxides and halides in our tests, it missed measured formation enthalpies by 0.06 eV per atom and volumes by 1.6% on average. Its competing phases and elements may have used any of our builds. Put on one zero, their energies agreed within 0.13 meV per atom in nine of ten, but about one magnetic run in fifty ended in another state."}, "notes": ["A learned potential took the relaxation's first steps, and DFT finished it. No distortion of lower symmetry was looked for, except any that an order of spins or orbitals brings, so the crystal may be unstable against one.", "The hull is built from a list of measured and predicted phases of these elements, in the same method. Most of those were relaxed by a learned potential and then loosely by DFT, which in a few left the potential's cell as it was.", "In our tests the cohesive energies of 22 transition metals missed by 0.4 eV per atom on average, and a compound carries its elements' errors in proportion.", "The states at the Fermi level are averaged over about 0.1 eV.", "The formation energy is relative to ω-Zr (lower in r²SCAN than its usual form), bcc Mo and black P (measured enthalpies usually start from red P or else from white P, which lies higher)."], "structure": {"cell": {"a": 6.84, "b": 3.503, "c": 8.049}, "sites": [["Zr", "4c", 0.036, 0.25, 0.1698], ["Mo", "4c", 0.1402, 0.25, 0.5595], ["P", "4c", 0.262, 0.25, 0.8592]], "relaxed_in": "r²SCAN", "before_relaxation": {"source": "a calculated one from the Open Quantum Materials Database", "space_group": "Pnma", "cell": {"a": 6.88, "b": 3.504, "c": 8.06}, "sites": [["Zr", "4c", 0.0347, 0.25, 0.1694], ["Mo", "4c", 0.1405, 0.25, 0.5593], ["P", "4c", 0.2624, 0.25, 0.8587]]}}, "values": {"formation_energy_eV_per_atom": -0.995, "energy_above_hull_meV_per_atom": 79, "cohesive_energy_eV_per_atom": 5.9, "band_gap_eV": 0.0, "states_at_fermi_level_per_eV_per_atom": 0.74, "unenhanced_sommerfeld_coefficient_mJ_per_K2_per_mol_of_atoms": 1.74, "density_g_per_cm3": 7.51, "volume_Å3_per_atom": 16.07, "magnetic_order": "none", "dimensions_of_bonding": 3, "is_polar": false, "nearest_neighbours_Å": {"Mo–P": 2.47, "Zr–P": 2.7}, "neighbours": {"Zr": "5 P (4 at 2.70 and 1 at 2.94 Å), 6 Mo at 2.96 to 3.28 Å and 6 Zr (2 at 3.28, 2 at 3.50 and 2 at 3.66 Å)", "Mo": "4 P (2 at 2.47, 1 at 2.55 and 1 at 2.67 Å), 2 Mo at 2.77 Å and 6 Zr at 2.96 to 3.28 Å [MoP₄ tetrahedron, angles 90 to 122°]", "P": "4 Mo (2 at 2.47, 1 at 2.55 and 1 at 2.67 Å) and 5 Zr (4 at 2.70 and 1 at 2.94 Å)"}, "lowest_mixture_of_other_formulas": [{"formula": "ZrP", "space_group": "P6_3/mmc", "share_of_atoms": 0.667, "formation_energy_eV_per_atom": -1.557, "structure_is_from": "the Materials Project"}, {"formula": "Mo", "share_of_atoms": 0.333}], "energy_above_that_mixture_meV_per_atom": 44}, "notes_on_the_results": {"notes": ["Through its 5 P, Zr shares edges with 6 Zr and 6 Mo, and corners with 8 Zr (Zr–P–Zr 138 to 139°) and 8 Mo. Through its 4 P, Mo shares edges with 6 Zr and 2 Mo, and corners with 8 Zr and 8 Mo (Mo–P–Mo 90 to 135°).", "The crystal lies 79 meV per atom above another structure of this formula, one from the Materials Project in space group P-62m. That structure has a formation energy of −1.074 eV per atom and 16.0 Å³ per atom, and is listed with 9 atoms in its primitive cell. On its own mesh of k-points, that structure's gap is zero in r²SCAN. The Materials Project or the COD lists a sample in that space group.", "No lower state came from starting with parallel or opposed spins."]}, "run_times": {"relaxation_and_ground_state": ["The learned potential PET-MAD, first guess at the structure, which DFT may not use (12 atoms): 9 s on 4 vCPUs (Intel Xeon).", "r²SCAN single point, 10 runs (12 atoms): from 13 s (168 k-points, light settings) to 40 s (168 k-points, spin-polarised, light settings) on 4 vCPUs (Intel Xeon), summing to 4.2 min.", "r²SCAN single point, 3 runs (spin-polarised, light settings): from 5 s (12 atoms, 168 k-points) to 32 s (24 atoms, 90 k-points) on 16 vCPUs, summing to 63 s.", "r²SCAN relaxation (12 atoms, 192 k-points, 5 steps): 10 s on 16 vCPUs (Intel Xeon).", "r²SCAN single point with band energies (12 atoms, 240 k-points, bands at 226 k-points): 14 s on 16 vCPUs (Intel Xeon).", "Together these used 40 vCPU-minutes."]}}